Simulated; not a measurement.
{"formula": "K3TaS4", "space_group": "Pnma", "property": "phonon spectrum", "method": {"name": "harmonic phonons by finite displacements in r²SCAN+rVV10", "program": "The DFT code for the forces and phonopy 4.13 for the interpolation, with our own scripts for the force constants and sums", "known_error": "In our tests of r²SCAN on insulators without moments, the highest optical frequency at Γ, without any longitudinal shift, was typically 1.3% from the measured one (91 crystals) and the entropy at 298 K 1.2% (62), with nine in ten within about 6 and 4%, but one soft polar mode was 30% too low."}, "notes": ["The force constants are from frozen waves at 8 distinct wavevectors, on a superlattice that is at least 18 Å across.", "The LO–TO splitting is from Born charges and ε∞ found by perturbation theory with r²SCAN.", "The optical frequencies at Γ are without the shift of the longitudinal modes.", "The sums over the modes are given whether or not the crystal survives to each temperature, and leave out anharmonicity and thermal expansion.", "An instability between the calculated wavevectors could be missed, as could a weak one to a uniform strain.", "The Debye temperature is that of a Debye spectrum with the same mean frequency, and can lie far from the usual one, which rests on the sound waves.", "The dispersion's lines are in the reciprocal axes of the conventional cell, and run from Γ up to the wave that doubles the primitive cell. A point with * is interpolated, which is least sure for the lowest branches, and can make a real mode imaginary. At ζ = 0 the longitudinal modes have their shift for that direction. Only the lowest and the highest modes are listed, and … stands for the rest.", "Wavevectors q are in the reciprocal axes of the conventional cell.", "The values leave out spin–orbit coupling.", "The remaining notes are on the crystal's structure and ground state.", "The gap in r²SCAN+rVV10 is typically 20 to 30% too narrow, by our tests."], "structure": {"cell": {"a": 9.238, "b": 10.625, "c": 9.344}, "sites": [["K", "4c", 0.1347, 0.25, 0.0825], ["K", "8d", 0.0563, 0.5441, 0.2885], ["Ta", "4c", 0.2135, 0.25, 0.5139], ["S", "4c", 0.1917, 0.25, 0.7557], ["S", "4c", 0.4882, 0.25, 0.085], ["S", "8d", 0.1665, 0.5732, 0.9475]], "relaxed_in": "r²SCAN+rVV10", "starting_structure": "a measured one from the Crystallography Open Database"}, "values": {"has_imaginary_modes": false, "highest_frequency_cm-1": 455, "optical_frequencies_at_gamma_cm-1": [33, 36, 41, 46, 47, 48, 55, 56, 57, 59, 66, 67, 68, 70, 76, 76, 76, 77, 77, 81, 81, 83, 90, 91, 91, 93, 96, 96, 100, 101, 102, 104, 105, 107, 109, 110, 112, 117, 118, 118, 118, 120, 120, 123, 124, 124, 126, 128, 129, 131, 136, 139, 139, 141, 142, 144, 151, 161, 166, 167, 171, 172, 172, 178, 181, 181, 183, 184, 184, 185, 186, 189, 190, 193, 193, 193, 194, 418, 419, 419, 420, 420, 424, 425, 431, 436, 436, 442, 443, 447, 449, 450, 450], "highest_longitudinal_frequency_at_gamma_cm-1": 455, "frequencies_at_zone_boundary_cm-1": {"q = (1/2, 0, 1/2)": [23, 23, 42, 42, 47, 47, 48, 48, 55, 55, 60, 60, 61, 61, 62, 62, 65, 65, 79, 79, 81, 81, 88, 88, 89, 89, 90, 90, 95, 95, 97, 97, 102, 102, 104, 104, 109, 109, 112, 112, 115, 115, 116, 116, 119, 119, 122, 122, 125, 125, 130, 130, 134, 134, 140, 140, 142, 142, 150, 150, 161, 161, 168, 168, 176, 176, 180, 180, 180, 180, 182, 182, 189, 189, 191, 191, 191, 191, 195, 195, 418, 418, 419, 419, 420, 420, 432, 432, 439, 439, 447, 447, 449, 449, 453, 453], "q = (0, 0, 1/2)": [24, 24, 28, 28, 42, 42, 51, 51, 54, 54, 58, 58, 61, 61, 66, 66, 68, 68, 75, 75, 76, 76, 81, 81, 86, 86, 93, 93, 97, 97, 98, 98, 102, 102, 110, 110, 113, 113, 114, 114, 115, 115, 118, 118, 120, 120, 123, 123, 123, 123, 130, 130, 134, 134, 138, 138, 144, 144, 148, 148, 164, 164, 168, 168, 171, 171, 179, 179, 183, 183, 185, 185, 187, 187, 189, 189, 192, 192, 193, 193, 418, 418, 419, 419, 424, 424, 434, 434, 439, 439, 444, 444, 450, 450, 452, 452], "q = (1/2, 0, 0)": [27, 27, 33, 33, 45, 45, 49, 49, 55, 55, 58, 58, 59, 59, 60, 60, 66, 66, 72, 72, 82, 82, 86, 86, 90, 90, 96, 96, 96, 96, 98, 98, 101, 101, 103, 103, 107, 107, 111, 111, 113, 113, 118, 118, 120, 120, 125, 125, 128, 128, 129, 129, 133, 133, 141, 141, 144, 144, 145, 145, 162, 162, 169, 169, 176, 176, 180, 180, 181, 181, 183, 183, 187, 187, 190, 190, 193, 193, 196, 196, 419, 419, 420, 420, 424, 424, 430, 430, 439, 439, 448, 448, 448, 448, 451, 451], "q = (0, 1/2, 0)": [28, 28, 32, 32, 41, 41, 47, 47, 52, 52, 56, 56, 59, 59, 67, 67, 70, 70, 70, 70, 79, 79, 86, 86, 91, 91, 94, 94, 94, 94, 99, 99, 101, 101, 105, 105, 106, 106, 112, 112, 115, 115, 116, 116, 121, 121, 123, 123, 132, 132, 133, 133, 134, 134, 137, 137, 144, 144, 146, 146, 163, 163, 169, 169, 176, 176, 176, 176, 183, 183, 183, 183, 186, 186, 190, 190, 194, 194, 195, 195, 417, 417, 420, 420, 428, 428, 429, 429, 441, 441, 446, 446, 449, 449, 449, 449], "q = (0, 1/2, 1/2)": [32, 32, 34, 34, 36, 36, 49, 49, 56, 56, 56, 56, 58, 58, 64, 64, 70, 70, 70, 70, 84, 84, 85, 85, 90, 90, 94, 94, 98, 98, 100, 100, 102, 102, 103, 103, 107, 107, 109, 109, 117, 117, 120, 120, 121, 121, 124, 124, 126, 126, 126, 126, 131, 131, 141, 141, 144, 144, 149, 149, 162, 162, 167, 167, 174, 174, 179, 179, 182, 182, 183, 183, 187, 187, 191, 191, 191, 191, 196, 196, 416, 416, 420, 420, 422, 422, 432, 432, 439, 439, 446, 446, 450, 450, 452, 452], "q = (1/2, 1/2, 0)": [34, 34, 34, 34, 44, 44, 44, 44, 54, 54, 54, 54, 67, 67, 67, 67, 72, 72, 72, 72, 81, 81, 81, 81, 90, 90, 90, 90, 97, 97, 97, 97, 100, 100, 100, 100, 109, 109, 109, 109, 116, 116, 116, 116, 124, 124, 124, 124, 131, 131, 131, 131, 136, 136, 136, 136, 144, 144, 144, 144, 165, 165, 165, 165, 178, 178, 178, 178, 182, 182, 182, 182, 190, 190, 190, 190, 192, 192, 192, 192, 418, 418, 418, 418, 425, 425, 425, 425, 445, 445, 445, 445, 450, 450, 450, 450], "q = (1/2, 1/2, 1/2)": [35, 35, 35, 35, 42, 42, 42, 42, 59, 59, 59, 59, 66, 66, 66, 66, 74, 74, 74, 74, 81, 81, 81, 81, 90, 90, 90, 90, 97, 97, 97, 97, 103, 103, 103, 103, 109, 109, 109, 109, 116, 116, 116, 116, 122, 122, 122, 122, 129, 129, 129, 129, 134, 134, 134, 134, 146, 146, 146, 146, 165, 165, 165, 165, 177, 177, 177, 177, 182, 182, 182, 182, 190, 190, 190, 190, 194, 194, 194, 194, 419, 419, 419, 419, 421, 421, 421, 421, 446, 446, 446, 446, 451, 451, 451, 451]}, "dispersion_cm-1": {"(ζ, 0, 0)": {"ζ = 0": [0, 0, 0, 33, 36, 41, 46, 47, 48, 55, 56, 57, 59, 66, 67, 68, 70, "…", 447, 449, 450, 450, 451], "ζ = 1/4*": [16, 16, 31, 32, 39, 48, 48, 49, 49, 49, 54, 57, 58, 63, 66, "…", 448, 449, 450, 450, 451], "ζ = 1/2": [27, 27, 33, 33, 45, 45, 49, 49, 55, 55, 58, 58, 59, 59, 60, 60, 66, 66, 72, 72, 82, 82, 86, 86, 90, 90, 96, 96, 96, 96, "…", 429, 429, 439, 439, 448, 448, 448, 448, 451, 451]}, "(0, ζ, 0)": {"ζ = 0": [0, 0, 0, 33, 36, 41, 46, 47, 55, 56, 57, 59, 64, 66, 67, 68, 70, "…", 447, 448, 449, 450, 450], "ζ = 1/4*": [14, 15, 23, 38, 40, 41, 44, 48, 49, 56, 56, 58, 61, 64, 65, "…", 447, 448, 449, 449, 450], "ζ = 1/2": [28, 28, 32, 32, 41, 41, 47, 47, 52, 52, 56, 56, 59, 59, 67, 67, 70, 70, 70, 70, 79, 79, 86, 86, 91, 91, 94, 94, 94, 94, "…", 429, 429, 441, 441, 446, 446, 449, 449, 449, 449]}, "(0, 0, ζ)": {"ζ = 0": [0, 0, 0, 33, 36, 41, 46, 47, 48, 55, 56, 57, 59, 66, 67, 68, 70, "…", 445, 447, 450, 450, 455], "ζ = 1/4*": [14, 15, 28, 31, 35, 38, 48, 50, 52, 57, 58, 58, 62, 62, 63, "…", 444, 449, 450, 450, 455], "ζ = 1/2": [24, 24, 28, 28, 42, 42, 51, 51, 54, 54, 58, 58, 61, 61, 66, 66, 68, 68, 75, 75, 76, 76, 81, 81, 86, 86, 93, 93, 97, 97, "…", 434, 434, 439, 439, 444, 444, 450, 450, 452, 452]}}, "density_of_states": {"bin_width_cm-1": 25, "percent_of_modes": [1, 7, 12, 13, 17, 13, 5, 16, 0, 0, 0, 0, 0, 0, 0, 0, 6, 8, 2]}, "mean_frequency_cm-1": 168, "mean_frequency_by_element_cm-1": {"K": 107, "Ta": 150, "S": 219}, "debye_temperature_of_the_mean_frequency_K": 323, "widest_gap_cm-1": 214, "branch_groups": [{"branches": 60, "range_cm-1": [0, 151], "kinetic_energy_percent": {"K": 57, "S": 29, "Ta": 14}}, {"branches": 20, "range_cm-1": [160, 202], "kinetic_energy_percent": {"S": 85}}, {"branches": 16, "range_cm-1": [416, 455], "kinetic_energy_percent": {"S": 85, "Ta": 15}}], "zero_point_energy_meV_per_atom": 31.3, "vibrational_free_energy_meV_per_atom": {"50 K": 30, "100 K": 25, "200 K": 2, "298 K": -32, "600 K": -178, "1000 K": -430}, "vibrational_entropy_J_per_K_mol_atoms": {"50 K": 5.9, "100 K": 15.1, "200 K": 28.5, "298 K": 37.4, "600 K": 54.1, "1000 K": 66.7}, "isochoric_heat_capacity_J_per_K_mol_atoms": {"50 K": 9.7, "100 K": 16.6, "200 K": 21.4, "298 K": 23.1, "600 K": 24.4, "1000 K": 24.8}, "isochoric_specific_heat_at_298_K_J_per_g_K": 0.433, "mean_on_site_force_constant_N_per_m": {"K": 29, "Ta": 465, "S": 130}, "rms_displacement_along_one_axis_at_298_K_Å": {"K": 0.173, "Ta": 0.12, "S": 0.158}, "rms_displacement_along_one_axis_at_0_K_Å": {"K": 0.069, "Ta": 0.037, "S": 0.064}, "rms_displacement_by_axis_at_298_K_Å": {"K": {"a": 0.156, "b": 0.197, "c": 0.163}, "Ta": {"a": 0.111, "b": 0.133, "c": 0.114}, "S": {"a": 0.144, "b": 0.17, "c": 0.158}}}, "ground_state": {"method": "r²SCAN+rVV10", "program": "dft", "energy_above_hull_meV_per_atom": 0, "magnetic_order": "none"}, "notes_on_the_results": {"notes": ["The zone's boundary is listed only where a wave doubles the cell. The softest mode there has 38% of its kinetic energy on K, 33% on S and 28% on Ta, and moves the atoms mostly along b. K moves furthest."]}, "run_times": {"this_property": ["r²SCAN+rVV10 single point (32 atoms, 16 k-points): 63 s on 4 vCPUs (Intel Xeon).", "r²SCAN+rVV10 single point, 118 runs: from 13 s (32 atoms, 16 k-points) to 72 s (64 atoms, 8 k-points) on 16 vCPUs (Intel Xeon), summing to 71 min.", "r²SCAN DFPT permittivity and Born charges with their ground state (32 atoms, 3×3×3 k-mesh, further k-points of its own for the field's response): 41 s on 16 vCPUs (Intel Xeon).", "phonopy, phonon spectrum and thermal properties from given force constants (32 atoms): 4 s on 4 vCPUs (AMD EPYC).", "phonopy, phonon density of states from given force constants (32 atoms): 2 s on 4 vCPUs (Intel Xeon).", "phonopy, phonon dispersion from given force constants (32 atoms): 2 s on 4 vCPUs (AMD EPYC).", "Together these used 19 vCPU-hours."]}}